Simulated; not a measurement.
{"series": "K through openings in monolayer 1H-NbS₂", "what_changes": "the opening", "about": "These values are gathered from the members' own records, and the series may have further members that aren't given here. A pair of members is compared in the methods that have both. The methods disagree on it if two put it in opposite orders, each by more than any stated margin, and it's otherwise too close to tell if one is within that margin. Signs are counted likewise. A percentage is null where the mean size is within the margin. Agreement between methods doesn't show that they're right.", "quantities": [{"quantity": "the barrier for one neutral atom to pass through, from where it lands on the upper face (0 where it falls into the opening; a low one can hide a deep trap, as it leaves out the energy to get away), in eV", "methods_and_checks": ["Plane-wave PAW DFT in our DFT code, on a neutral, free-standing sheet. r²SCAN+rVV10 (in TaS₂ and NbS₂, rev-vdW-DF2) relaxed the minima and paths, which the learned potential PET-MAD-S 1.6 proposed, and the other functionals are single points at its structures. The barriers are unchecked, as we found no measured one for a metal's passage through a known opening. Against related measurements, mostly on supported sheets or bulk crystals, r²SCAN+rVV10 missed two of our marks. Taking a top under the free atom's energy plus 0.3 eV as passable, it gave 4 of 5 reported outcomes (3 of them inferred with DFT's help), but not the only one that was blocked, Au at bilayer silica. For K on graphene it gave a binding 46% (0.46 eV) stronger, and a height just over 7% lower, than those on graphite, against marks of 25% and 7%. It met our marks on 6 bond lengths in graphene's holes (1.2% off on average; 4 are EXAFS fits of N-doped carbon powders) and on adatoms' sites and magnetism (5 of 6 right, but not Co's site). The search can miss a lower path or minimum. A second one, with other random starts and twice the effort, moved 5 of 58 random cases' barriers by over 0.1 eV: one down by 0.4 eV (53%), and four up by 8 to 14%. Another learned potential led DFT to a barrier over 0.1 eV lower in 2 of 27 (by 4 to 5%), and to such a deeper minimum in 1 of 28 (by 7% of its binding). Cells about twice as large moved 10 barriers by 0.05 eV on average (1.5% of their mean, but 45% of the smallest), and their binding energies by up to 7%, though the cases that depend most on the k-mesh weren't among them. In 4 cases VASP, on the same structures, differed by up to 0.02 eV in the barrier (at most 8%) and up to 0.13 eV in the binding energy (29% of that one)."], "members": [{"member": "no defect", "rev-vdW-DF2": 7.51, "r²SCAN+rVV10": 8.14, "RPBE": 7.61}, {"member": "one S vacancy in the upper face", "rev-vdW-DF2": 5.97, "r²SCAN+rVV10": 6.34, "RPBE": 6.07}, {"member": "two S vacancies, one in each face and as close as they can be", "rev-vdW-DF2": 4.02, "r²SCAN+rVV10": 4.16, "RPBE": 4.15}], "agreement": {"margin": 0.1, "all methods": {"on_each_member's_sign": {"agree": 3, "disagree": 0}, "on_each_pair's_order": {"agree": 3, "disagree": 0}}, "r²SCAN+rVV10 against rev-vdW-DF2": {"on_each_member's_sign": {"agree": 3, "disagree": 0}, "on_each_pair's_order": {"agree": 3, "disagree": 0}, "mean_difference": 0.38, "mean_absolute_difference_as_percent_of_the_mean_size": 6.5, "mean_absolute_difference_in_changes_between_members_as_percent_of_their_mean_size": 14.0}, "RPBE against rev-vdW-DF2": {"on_each_member's_sign": {"agree": 3, "disagree": 0}, "on_each_pair's_order": {"agree": 3, "disagree": 0}, "mean_difference": 0.11, "mean_absolute_difference_as_percent_of_the_mean_size": 1.9, "mean_absolute_difference_in_changes_between_members_as_percent_of_their_mean_size": 0.9}}}, {"quantity": "the atom's binding energy in the deepest minimum that was found at the opening with the sheet's atoms in their places, from the free atom (positive where it binds), in eV", "methods_and_checks": ["Plane-wave PAW DFT in our DFT code, on a neutral, free-standing sheet. r²SCAN+rVV10 (in TaS₂ and NbS₂, rev-vdW-DF2) relaxed the minima and paths, which the learned potential PET-MAD-S 1.6 proposed, and the other functionals are single points at its structures. The barriers are unchecked, as we found no measured one for a metal's passage through a known opening. Against related measurements, mostly on supported sheets or bulk crystals, r²SCAN+rVV10 missed two of our marks. Taking a top under the free atom's energy plus 0.3 eV as passable, it gave 4 of 5 reported outcomes (3 of them inferred with DFT's help), but not the only one that was blocked, Au at bilayer silica. For K on graphene it gave a binding 46% (0.46 eV) stronger, and a height just over 7% lower, than those on graphite, against marks of 25% and 7%. It met our marks on 6 bond lengths in graphene's holes (1.2% off on average; 4 are EXAFS fits of N-doped carbon powders) and on adatoms' sites and magnetism (5 of 6 right, but not Co's site). The search can miss a lower path or minimum. A second one, with other random starts and twice the effort, moved 5 of 58 random cases' barriers by over 0.1 eV: one down by 0.4 eV (53%), and four up by 8 to 14%. Another learned potential led DFT to a barrier over 0.1 eV lower in 2 of 27 (by 4 to 5%), and to such a deeper minimum in 1 of 28 (by 7% of its binding). Cells about twice as large moved 10 barriers by 0.05 eV on average (1.5% of their mean, but 45% of the smallest), and their binding energies by up to 7%, though the cases that depend most on the k-mesh weren't among them. In 4 cases VASP, on the same structures, differed by up to 0.02 eV in the barrier (at most 8%) and up to 0.13 eV in the binding energy (29% of that one)."], "members": [{"member": "no defect", "rev-vdW-DF2": 3.57, "r²SCAN+rVV10": 3.64, "RPBE": 3.16}, {"member": "one S vacancy in the upper face", "note": "In rev-vdW-DF2 a minimum away from the opening lies 0.18 eV deeper.", "rev-vdW-DF2": 3.23, "r²SCAN+rVV10": 3.53, "RPBE": 2.88}, {"member": "two S vacancies, one in each face and as close as they can be", "note": "In rev-vdW-DF2 a minimum away from the opening lies 0.16 eV deeper.", "rev-vdW-DF2": 3.25, "r²SCAN+rVV10": 3.49, "RPBE": 2.91}], "agreement": {"margin": 0.1, "all methods": {"on_each_member's_sign": {"agree": 3, "disagree": 0}, "on_each_pair's_order": {"agree": 2, "disagree": 0, "too_close_to_tell": 1}}, "r²SCAN+rVV10 against rev-vdW-DF2": {"on_each_member's_sign": {"agree": 3, "disagree": 0}, "on_each_pair's_order": {"agree": 2, "disagree": 0, "too_close_to_tell": 1}, "mean_difference": 0.203, "mean_absolute_difference_as_percent_of_the_mean_size": 6.1, "mean_absolute_difference_in_changes_between_members_as_percent_of_their_mean_size": 67.6}, "RPBE against rev-vdW-DF2": {"on_each_member's_sign": {"agree": 3, "disagree": 0}, "on_each_pair's_order": {"agree": 2, "disagree": 0, "too_close_to_tell": 1}, "mean_difference": -0.367, "mean_absolute_difference_as_percent_of_the_mean_size": 10.9, "mean_absolute_difference_in_changes_between_members_as_percent_of_their_mean_size": 20.6}}}]}